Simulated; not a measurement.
{"formula": "Sr2Pt3Al9", "space_group": "C2/c", "property": "electric field gradients and quadrupole couplings", "method": {"name": "r²SCAN", "program": "dft", "known_error": "These runs use's own PAW data, which differ from the ground state's."}, "notes": ["The gradients are for atoms at rest. Vzz is the tensor's principal value of largest size. A coupling is the size of eQVzz/h, for the isotope's tabulated quadrupole moment Q (Stone, IAEA, INDC(NDS)-0833, 2021). A site's number counts its element's sites in the structure's order.", "Spin–orbit coupling is left out, which can move the gradients at and beside Pt. In our tests it moved some heavy elements' by next to nothing, and Bi's in Bi₂Se₃ by over half."], "caution": "Some of these results are doubtful; see the notes after them.", "values": {"sites": {"Sr": {"Vzz_1e21_V_per_m2": 0.4, "asymmetry": 0.92, "isotope": "87Sr", "quadrupole_coupling_size_MHz": 2.95, "highest_NQR_line_MHz": 0.457}, "Pt1": {"Vzz_1e21_V_per_m2": 5.69, "asymmetry": 0.54, "Vzz_axis": "towards a neighbouring Al"}, "Pt2": {"Vzz_1e21_V_per_m2": 3.46, "asymmetry": 0.53, "Vzz_axis": "at 14° to its shortest bond (to Al)"}, "Al1": {"Vzz_1e21_V_per_m2": 1.56, "asymmetry": 0.27, "isotope": "27Al", "quadrupole_coupling_size_MHz": 5.53, "highest_NQR_line_MHz": 1.63}, "Al2": {"Vzz_1e21_V_per_m2": 2.25, "asymmetry": 0.09, "isotope": "27Al", "quadrupole_coupling_size_MHz": 7.97, "highest_NQR_line_MHz": 2.39}, "Al3": {"Vzz_1e21_V_per_m2": 1.48, "asymmetry": 0.3, "isotope": "27Al", "quadrupole_coupling_size_MHz": 5.24, "highest_NQR_line_MHz": 1.55}, "Al4": {"Vzz_1e21_V_per_m2": 3.76, "asymmetry": 0.03, "isotope": "27Al", "quadrupole_coupling_size_MHz": 13.3, "highest_NQR_line_MHz": 4.0}, "Al5": {"Vzz_1e21_V_per_m2": 2.07, "asymmetry": 0.09, "isotope": "27Al", "quadrupole_coupling_size_MHz": 7.35, "highest_NQR_line_MHz": 2.2}}}, "structure": {"cell": {"a": 13.346, "b": 7.662, "c": 10.665, "beta": 114.76}, "sites": [["Sr", "8f", 0.1682, 0.0834, 0.2495], ["Pt", "4c", 0.25, 0.25, 0], ["Pt", "8f", 0.0849, 0.245, 0.5005], ["Al", "4e", 0, 0.3783, 0.25], ["Al", "8f", 0.0596, 0.0868, 0.9273], ["Al", "8f", 0.1008, 0.3192, 0.748], ["Al", "8f", 0.0997, 0.4167, 0.0524], ["Al", "8f", 0.2242, 0.4186, 0.4297]], "relaxed_in": "r²SCAN", "starting_structure": "a calculated one from the Alexandria database"}, "ground_state": {"method": "r²SCAN", "program": "dft", "energy_above_hull_meV_per_atom": 11, "magnetic_order": "none"}, "notes_on_the_results": {"notes": ["At Pt2, a coarser mesh of k-points changes the gradient by 10%.", "By Löwdin's projections in the DFT code, Pt1's d orbitals hold 8.95 electrons, and dxy + dx²−y² − (dxz + dyz)/2 − dz² is +0.05, with z along the axis of Vzz; Pt2's d orbitals hold 8.95 electrons, and dxy + dx²−y² − (dxz + dyz)/2 − dz² is +0.01, with z along the axis of Vzz. These counts move charge from anions to cations, so they compare only between sites with like neighbours, and to about 0.03 electron. A positive imbalance makes Vzz more positive, but uneven p orbitals, which aren't counted, often outweigh it.", "The gradient at Pt1 and Pt2 is what is left of large parts that cancel.", "At Sr, Al1, Al2, Al3, Al4 and Al5, a coarser mesh of k-points may change the gradient by up to a quarter, or by 0.04 × 10²¹ V/m² where it is small.", "We haven't compared a gradient at Pt1 and Pt2 with measurement, so the known error doesn't cover it.", "Where the asymmetry is near 1, Vzz's sign and axis say little."]}, "run_times": {"this_property": ["r²SCAN single point with electric field gradients (28 atoms, 240 k-points): 68 s on 4 vCPUs (Intel Xeon).", "r²SCAN single point with electric field gradients on a coarser k-mesh as a check (28 atoms, 108 k-points): 70 s on 4 vCPUs (Intel Xeon).", "r²SCAN single point (28 atoms, 196 k-points): 35 s on 16 vCPUs (AMD EPYC).", "Together these used 19 vCPU-minutes."]}}